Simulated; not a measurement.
{"material": "amorphous Y₀.₈Zr₀.₂O₁.₆ on GaSb", "family": "amorphous insulators on silicon, germanium and other cubic channels", "design": {"channel": "GaSb", "host": "Y", "guest": "Zr", "share": 0.2, "nitrogen": 0}, "what": "one cell of amorphous Y₀.₈Zr₀.₂O₁.₆", "formula": "Y32Zr8O64", "method": "Quenched from the melt with the learned potential PET-MAD, which also gave the vibrations, and relaxed with its cell in r²SCAN (our DFT code). The gap with vibrations is from one snapshot, so its difference from the gap at rest is noisy. A gap is at Γ. It passes over one filled level for every 20 anions, and up to as many empty ones that are spread over fewer than ten atoms. The optical permittivity is from r²SCAN in VASP.", "check_against_measurements": {"summary": "This method failed its check, against internal photoemission from one group on 12 channels and photoemission from seven groups on silicon. Between channels, a change in the insulator's conduction edge over the channel's valence edge was 0.68 eV off (root mean square), where 0.5 was allowed and predicting no change gives 0.70. A change of insulator was 0.69 eV off for electrons, against 0.64, and 0.87 for holes, against 0.92. Without silica, both were about twice as far off as predicting no change. Against internal photoemission, the conduction edges of insulators other than silica lay 0.5 eV too low on silicon, on average, and 0.5 eV too high on germanium. Barriers for holes were 0.7 eV too high on average, and Al₂O₃'s and HfO₂'s on silicon 0.9 to 2.3 eV too high. Nine of the alloy channels weren't compared, SiGe among them. The channel's gap, which the barrier for electrons subtracts, is unchecked, as are the density, the permittivity and the bonds.", "properties": {}}, "caveats": ["By our own rule, a cell is partly crystallised if its cations' strongest Bragg peak is over half a perfect crystal's. Glassy ones have 0.15 to 0.4 of it, and some lie between.", "The hybrid's gaps of these glasses can miss those of real films by about 2 eV either way. Silica's is 9.9 eV against a measured 8.9 (Afanas'ev and Stesmans, 2000)."], "quench_ps": 13.8, "partly_crystallised": false, "density_g_cm3": 4.95, "optical_permittivity_zz": 3.827, "gap_ev": {"r2scan": 4.248, "hse06": 5.243, "dielectric_dependent_pbe0": 6.078, "dielectric_dependent_pbe0_with_vibrations": 5.71}, "cations": {"Y": {"anions_around": 6.25, "median_bond_angstrom": 2.282}, "Zr": {"anions_around": 5.875, "median_bond_angstrom": 2.12}}, "largest_force_left_ev_angstrom": 0.058, "structure_from_learned_potential": {"lattice_angstrom": [[11.585, 0.0, 0.0], [0.0, 11.585, 0.0], [0.0, 0.0, 11.585]], "sites_fractional": [["O", 0.1423, 0.2209, 0.1326], ["O", 0.0503, 0.8951, 0.2988], ["O", 0.561, 0.5149, 0.8857], ["O", 0.9321, 0.5089, 0.26], ["O", 0.1398, 0.0773, 0.4209], ["O", 0.6082, 0.9145, 0.5765], ["Zr", 0.6871, 0.7696, 0.0894], ["Zr", 0.4127, 0.5958, 0.7819], ["Y", 0.604, 0.518, 0.5196], ["O", 0.9607, 0.2005, 0.3285], ["Y", 0.2516, 0.1026, 0.7798], ["O", 0.3631, 0.4346, 0.0055], ["O", 0.0199, 0.0349, 0.0573], ["Y", 0.6987, 0.6225, 0.8147], ["Y", 0.6643, 0.8864, 0.7529], ["O", 0.4507, 0.2249, 0.7608], ["Y", 0.1711, 0.6901, 0.6075], ["Zr", 0.2534, 0.5003, 0.3711], ["O", 0.3784, 0.4624, 0.4729], ["O", 0.9375, 0.3184, 0.0812], ["Y", 0.0471, 0.3568, 0.2329], ["Y", 0.8544, 0.9749, 0.9722], ["Y", 0.0936, 0.0698, 0.2355], ["O", 0.9298, 0.2939, 0.6332], ["O", 0.1103, 0.5108, 0.0327], ["O", 0.6075, 0.2933, 0.9556], ["Y", 0.0525, 0.2303, 0.5089], ["O", 0.1051, 0.399, 0.4198], ["O", 0.9825, 0.8275, 0.9298], ["O", 0.5756, 0.6044, 0.1385], ["Y", 0.7607, 0.2416, 0.0727], ["O", 0.3399, 0.6683, 0.9262], ["O", 0.4103, 0.8727, 0.3453], ["O", 0.7908, 0.8974, 0.132], ["Zr", 0.8092, 0.1095, 0.3873], ["O", 0.6796, 0.0675, 0.0011], ["Y", 0.5586, 0.2575, 0.3382], ["O", 0.4244, 0.1106, 0.032], ["O", 0.2703, 0.4937, 0.7351], ["Y", 0.2663, 0.5896, 0.0948], ["O", 0.8448, 0.9435, 0.7773], ["O", 0.516, 0.9815, 0.8195], ["O", 0.0157, 0.3675, 0.869], ["Y", 0.9655, 0.5664, 0.4471], ["Y", 0.5043, 0.7147, 0.2875], ["Y", 0.608, 0.3498, 0.7764], ["Y", 0.424, 0.9947, 0.1865], ["O", 0.9275, 0.0763, 0.5422], ["O", 0.7315, 0.4354, 0.0872], ["O", 0.0644, 0.1119, 0.8088], ["Y", 0.3288, 0.2698, 0.1079], ["O", 0.773, 0.5803, 0.4561], ["Y", 0.141, 0.8868, 0.0136], ["Y", 0.3564, 0.3498, 0.6237], ["O", 0.2444, 0.9611, 0.1739], ["O", 0.5007, 0.3323, 0.1682], ["O", 0.5112, 0.8365, 0.1001], ["O", 0.7723, 0.7416, 0.6789], ["O", 0.2379, 0.4217, 0.219], ["O", 0.333, 0.6362, 0.2726], ["O", 0.7174, 0.1782, 0.2489], ["O", 0.8141, 0.9397, 0.3785], ["Y", 0.2203, 0.8014, 0.3048], ["Y", 0.4229, 0.8376, 0.5467], ["O", 0.6973, 0.7405, 0.286], ["O", 0.3478, 0.7091, 0.6654], ["O", 0.0179, 0.5755, 0.6309], ["Zr", 0.9261, 0.7776, 0.7773], ["O", 0.0471, 0.8217, 0.6685], ["Y", 0.7342, 0.7796, 0.4806], ["Zr", 0.5518, 0.4482, 0.0534], ["O", 0.3946, 0.149, 0.2881], ["Zr", 0.5492, 0.1258, 0.9141], ["O", 0.8716, 0.164, 0.924], ["O", 0.4566, 0.2316, 0.5086], ["O", 0.732, 0.4705, 0.7006], ["O", 0.1512, 0.6339, 0.422], ["Y", 0.9236, 0.5154, 0.0318], ["O", 0.7208, 0.7932, 0.9219], ["O", 0.2226, 0.2385, 0.9183], ["Y", 0.316, 0.1059, 0.4632], ["O", 0.8261, 0.6623, 0.1159], ["Y", 0.5543, 0.1062, 0.6169], ["O", 0.2181, 0.8438, 0.4972], ["O", 0.6781, 0.1638, 0.4793], ["O", 0.4977, 0.4708, 0.6758], ["O", 0.6814, 0.1643, 0.7491], ["O", 0.3817, 0.0122, 0.6078], ["Y", 0.8815, 0.1341, 0.7264], ["Y", 0.741, 0.5396, 0.2585], ["Y", 0.4268, 0.8405, 0.9158], ["Y", 0.1958, 0.4213, 0.8894], ["O", 0.9279, 0.7534, 0.4405], ["Y", 0.9227, 0.4523, 0.7274], ["O", 0.5476, 0.694, 0.4738], ["O", 0.537, 0.7337, 0.7885], ["O", 0.1625, 0.7416, 0.1292], ["O", 0.2699, 0.9372, 0.8866], ["Zr", 0.0407, 0.2054, 0.9664], ["Y", 0.0299, 0.9193, 0.4934], ["O", 0.6163, 0.4339, 0.3588], ["Y", 0.8959, 0.8027, 0.2542], ["O", 0.8853, 0.6037, 0.8567], ["O", 0.2228, 0.2122, 0.6075]]}, "structure_after_r2scan": {"lattice_angstrom": [[11.619, 0.306, 0.116], [0.306, 11.474, 0.122], [0.116, 0.122, 11.582]], "sites_fractional": [["O", 0.1488, 0.2135, 0.1311], ["O", 0.051, 0.8917, 0.3014], ["O", 0.5581, 0.5184, 0.8865], ["O", 0.9372, 0.5197, 0.2527], ["O", 0.1478, 0.0729, 0.4178], ["O", 0.6035, 0.9244, 0.575], ["Zr", 0.6979, 0.7807, 0.1017], ["Zr", 0.4089, 0.6051, 0.7943], ["Y", 0.6187, 0.5243, 0.5333], ["O", 0.9619, 0.2018, 0.3282], ["Y", 0.2588, 0.1037, 0.774], ["O", 0.357, 0.4379, 0.9975], ["O", 0.0295, 0.0293, 0.0514], ["Y", 0.6988, 0.6283, 0.8259], ["Y", 0.6691, 0.8899, 0.7466], ["O", 0.4474, 0.2346, 0.7574], ["Y", 0.1884, 0.661, 0.6005], ["Zr", 0.2368, 0.5023, 0.3657], ["O", 0.3139, 0.5106, 0.5109], ["O", 0.9383, 0.3067, 0.0827], ["Y", 0.0503, 0.355, 0.2262], ["Y", 0.8646, 0.9666, 0.9714], ["Y", 0.0915, 0.0639, 0.2349], ["O", 0.9221, 0.2916, 0.6298], ["O", 0.1041, 0.5035, 0.0386], ["O", 0.6085, 0.2916, 0.9582], ["Y", 0.0494, 0.2263, 0.5064], ["O", 0.0981, 0.3961, 0.411], ["O", 0.998, 0.8212, 0.9201], ["O", 0.5753, 0.604, 0.1345], ["Y", 0.7634, 0.2354, 0.0759], ["O", 0.3356, 0.6885, 0.9415], ["O", 0.414, 0.8587, 0.3449], ["O", 0.829, 0.8775, 0.1372], ["Zr", 0.8068, 0.1217, 0.3981], ["O", 0.6875, 0.0591, 0.0124], ["Y", 0.5537, 0.2745, 0.34], ["O", 0.4324, 0.1082, 0.0361], ["O", 0.2652, 0.5131, 0.7501], ["Y", 0.2581, 0.5862, 0.0939], ["O", 0.8489, 0.9402, 0.7752], ["O", 0.5202, 0.9903, 0.8192], ["O", 0.0101, 0.3696, 0.8719], ["Y", 0.963, 0.56, 0.4469], ["Y", 0.5043, 0.6868, 0.2991], ["Y", 0.6032, 0.3527, 0.7785], ["Y", 0.4269, 0.9888, 0.1942], ["O", 0.9318, 0.0731, 0.5425], ["O", 0.7297, 0.4284, 0.087], ["O", 0.0685, 0.1114, 0.8032], ["Y", 0.332, 0.268, 0.1065], ["O", 0.7776, 0.564, 0.4497], ["Y", 0.1515, 0.8793, 0.0053], ["Y", 0.3475, 0.3639, 0.6314], ["O", 0.2503, 0.9478, 0.1685], ["O", 0.494, 0.3407, 0.1702], ["O", 0.5222, 0.8456, 0.1001], ["O", 0.7748, 0.7387, 0.6784], ["O", 0.2391, 0.414, 0.2162], ["O", 0.3298, 0.6287, 0.2654], ["O", 0.7178, 0.1961, 0.2575], ["O", 0.7939, 0.9574, 0.393], ["Y", 0.2276, 0.8007, 0.3058], ["Y", 0.4204, 0.8407, 0.5488], ["O", 0.6889, 0.733, 0.2834], ["O", 0.3474, 0.7194, 0.6772], ["O", 0.0307, 0.5534, 0.622], ["Zr", 0.9294, 0.7701, 0.7739], ["O", 0.0457, 0.7959, 0.6553], ["Y", 0.7326, 0.7905, 0.464], ["Zr", 0.5523, 0.4527, 0.0546], ["O", 0.4024, 0.1514, 0.2895], ["Zr", 0.5604, 0.1235, 0.9202], ["O", 0.874, 0.1596, 0.9229], ["O", 0.4456, 0.2557, 0.5045], ["O", 0.7293, 0.4732, 0.7086], ["O", 0.131, 0.6388, 0.3938], ["Y", 0.9195, 0.4993, 0.0203], ["O", 0.7217, 0.8007, 0.9258], ["O", 0.2215, 0.2354, 0.9135], ["Y", 0.3143, 0.126, 0.4619], ["O", 0.8193, 0.6472, 0.1037], ["Y", 0.5484, 0.1163, 0.6194], ["O", 0.2224, 0.8247, 0.4944], ["O", 0.673, 0.189, 0.4891], ["O", 0.4912, 0.4775, 0.6764], ["O", 0.6788, 0.1602, 0.7531], ["O", 0.3763, 0.0234, 0.6056], ["Y", 0.8822, 0.1308, 0.727], ["Y", 0.7421, 0.5364, 0.2551], ["Y", 0.4388, 0.8499, 0.9237], ["Y", 0.1902, 0.4194, 0.8917], ["O", 0.9186, 0.7491, 0.4222], ["Y", 0.9217, 0.4492, 0.7229], ["O", 0.5524, 0.6972, 0.4856], ["O", 0.5381, 0.739, 0.7928], ["O", 0.133, 0.7352, 0.1394], ["O", 0.2783, 0.9456, 0.8863], ["Zr", 0.0441, 0.1968, 0.9632], ["Y", 0.0262, 0.9049, 0.4895], ["O", 0.5864, 0.4667, 0.3605], ["Y", 0.9526, 0.7524, 0.2261], ["O", 0.8892, 0.601, 0.8513], ["O", 0.2177, 0.2274, 0.6045]]}, "run_times": ["r²SCAN and HSE06 on the channel's crystal in our DFT code (8 atoms): 64 s on 16 vCPUs (AMD EPYC).", "melt, quench and vibrations of the glass with PET-MAD, 6 runs (104 atoms): 812 to 2,100 s each on 4 vCPUs (AMD EPYC, Intel Xeon).", "r²SCAN relaxation of the glass in our DFT code, 6 runs (104 atoms): 89 to 534 s each on 16 vCPUs (AMD EPYC).", "levels of the glass in our DFT code, once with HSE06 and twice with dielectric-dependent PBE0, 6 runs (104 atoms): 220 to 393 s each on 16 vCPUs (AMD EPYC).", "melt and quench of the insulator on the channel with PET-MAD, 10 runs (243 atoms): 557 to 1,540 s each on 16 vCPUs (AMD EPYC, Intel Xeon).", "r²SCAN relaxation of the stack in our DFT code, 10 runs (243 atoms): 307 to 1,612 s each on 16 vCPUs (AMD EPYC, Intel Xeon)."]}